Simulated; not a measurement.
{"formula": "Hf6CO", "space_group": "P-31c", "property": "dilute substitutional solute", "of": {"solute": "Te"}, "method": {"name": "r²SCAN supercell, relaxed in a fixed cell and corrected for its strain", "program": "dft", "known_error": "In pure non-magnetic metals, plain r²SCAN missed 22 measured heats of solution by 0.13 eV on average and up to 0.5, 32 changes of volume by 0.6 Å³ and up to 3.8, with transition metals' the worst, and 18 bindings with a vacancy by 0.07 eV and up to 0.2, and all three heats at saturation were 0.3 to 0.7 eV too high; no compound was checked."}, "notes": ["One atom of Te took the place of one of Hf or O or C in a supercell of 48 atoms that repeats every 9.7 Å, and the atoms were relaxed in the fixed cell. Each of three unlike sites was calculated.", "The values leave out spin–orbit coupling."], "structure": {"cell": {"a": 5.595, "c": 10.437}, "sites": [["Hf", "12i", 0.0093, 0.3307, 0.1236], ["C", "2b", 0, 0, 0], ["O", "2c", "1/3", "2/3", 0.25]], "relaxed_in": "r²SCAN", "starting_structure": "a calculated one from the Alexandria database"}, "values": {"replaces": "Hf", "heat_of_solution_from_its_element_eV": 1.76, "chemical_potential_of_the_replaced_atom_for_that_heat_from_its_element_eV": -0.06, "heat_of_solution_at_saturation_eV": 3.41, "change_of_volume_Å3_per_solute_atom": 1.5}, "ground_state": {"method": "r²SCAN", "program": "dft", "energy_above_hull_meV_per_atom": 43, "magnetic_order": "none"}, "notes_on_the_results": {"notes": ["Its heat of solution on Hf is 1.76 eV, counted from trigonal Te (space group P3_121). By these energies the host lies above a mixture of other phases, and so can't grow in equilibrium. The conditions that those would set stand in for its growth, with a chemical potential, counted from the element at 0 K, of −0.06 eV for Hf. The heat would be 2.18 eV on O and 2.57 eV on C. At saturation the heat on Hf is 3.41 eV, with chemical potentials, counted from the elements at 0 K, of −1.65 eV for Te and −0.06 eV for Hf, in equilibrium with solid HfO₂ from the Materials Project, solid Hf₆O (structure by analogy) and solid Hf₃Te₂ from the Materials Project. That heat depends on how stable solid Hf₆O really is, for which only a predicted structure was used. The higher the heat at saturation, the less dissolves. The host lies 43 meV per atom above its competing phases of other formulas, and is taken as level with them for the chemical potentials, which is a convention: setting them by the host and some of those phases could move a heat by many times that much.", "With the Te on Hf, relaxing moves the nearest atoms: 1 C by 0.22 Å outwards; 1 O by 0.30 Å outwards. The Te ends 0.47 Å off the site, and as nearest neighbours has 1 C at 2.70 Å, 1 O at 2.77 Å and 7 Hf at 2.97 to 3.21 Å. By the cell's stress and the host's bulk modulus, each atom of Te would swell the crystal by 1.5 Å³, or 9% of a mean atom's volume. This state has no moments, and no run started with one on the solute.", "On O the Te would change the volume by +28.2 Å³, and has 6 Hf at 2.63 Å. On C it would change the volume by +24.6 Å³, and has 6 Hf at 2.62 Å.", "No site between the atoms was calculated. Each cell was relaxed again after the Te had been pushed 0.3 Å off its place, so that no symmetry could hold it. That gained no more than 0.02 eV. A lower form may still have been missed. Zero-point motion and the entropy of vibrations are left out."]}, "run_times": {"this_property": ["Choice of a supercell: 2 s on 16 vCPUs (Intel Xeon).", "r²SCAN single point, 6 runs: from 64 s to 4.7 min (both of those: 48 atoms, 180 k-points) on 16 vCPUs, summing to 13 min.", "r²SCAN relaxation in a fixed cell, 9 runs (48 atoms, 18 k-points): from 27 s to 3.2 min (both of those: 5 steps) on 16 vCPUs, summing to 13 min.", "Together these used 7.0 vCPU-hours.", "Its runs, timed or not, include those on the perfect crystal, but not any shared ones behind its elements' energies and its competing phases."]}}